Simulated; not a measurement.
{"formula": "Cs3KTh2S6", "space_group": "C2/m", "property": "refractive index and optical absorption", "method": {"name": "r²SCAN+rVV10 by independent particles, moved to HSE06's gap, without excitons, local fields, phonons or spin–orbit coupling", "program": "dft", "known_error": "In our tests on 54 crystals with direct gaps over 1.2 eV, it missed the refractive index measured below the gap by 3% on average, while Abbe numbers were about a quarter too high, and absorption near the edge was often only half the measured."}, "notes": ["The onsets share the error of HSE06's gap. In our tests on 150 semiconductors to which it gave 1 to 4 eV, HSE06 missed the measured gap by 0.3 eV on average, and was up to about 1 eV too narrow in ionic ones.", "Coordinates of k are in the reciprocal axes of the conventional cell.", "The remaining notes are on the crystal's structure and ground state.", "The gap in r²SCAN+rVV10 is typically 20 to 30% too narrow, by our tests."], "structure": {"cell": {"a": 20.28, "b": 4.277, "c": 9.487, "beta": 108.57}, "sites": [["Cs", "2a", 0, 0, 0], ["Cs", "4i", 0.348, 0, 0.6728], ["K", "2c", 0, 0, 0.5], ["Th", "4i", 0.3334, 0, 0.1724], ["S", "4i", 0.1731, 0, 0.64], ["S", "4i", 0.1821, 0, 0.041], ["S", "4i", 0.4695, 0, 0.2465]], "relaxed_in": "r²SCAN+rVV10", "starting_structure": "a calculated one from the Alexandria database"}, "values": {"refractive_index_at_long_wavelengths": 2.1, "electronic_permittivity": 4.4, "refractive_index_at_589_nm": 2.19, "refractive_index_at_589_nm_by_polarisation": {"along c": 2.12, "along b": 2.22, "perpendicular to the bc plane": 2.23}, "birefringence_at_long_wavelengths": 0.089, "birefringence_at_589_nm": 0.105, "abbe_number": 16, "onset_of_direct_absorption_at_1_per_μm_eV": 3.65, "onset_above_band_gap_eV": 0.74, "onset_of_direct_absorption_at_10_per_μm_eV": 4.01, "direct_absorption_at_589_nm_per_μm": 0, "efficiency_of_an_ideal_solar_cell_0.5_μm_thick_by_direct_absorption_percent": 1.9}, "ground_state": {"method": "r²SCAN+rVV10", "program": "dft", "energy_above_hull_meV_per_atom": 14, "magnetic_order": "none"}, "notes_on_the_results": {"notes": ["Every transition is moved up by 0.57 eV, which makes the least direct gap 2.91 eV, as in HSE06. That is also its band gap.", "The transition across r²SCAN+rVV10's least direct gap, at the zone-boundary point k = (1, 0, 0), is weak: its Kane energy 2|p|²/m is 0.08 eV, as a mean over polarisations. The first transition at that point whose mean Kane energy is 1 eV or more lies 1.14 eV higher.", "Direct absorption that is under 1 per μm, but can still matter in a thick piece, begins at the least direct gap of 2.91 eV.", "Some polarisation reaches 1 per μm at 3.34 eV, and at 3.74 eV all of them do, a spread of 0.40 eV. The first polarisation lies along b and the last at 8° from c, 90° apart.", "Up to 10 eV, the mean ε₂, smoothed by 0.1 eV, has peaks of 5.8 at 5.2 eV and 5.8 at 8.0 eV.", "Sunlight (AM1.5G) offers 2.4 mA/cm² above the band gap of 2.91 eV, of which a film 500 nm thick on a mirror, with no reflection at its front, absorbs 0.8. With only the radiative loss of a perfect absorber with that gap, a film's efficiency would be 1.9%."]}, "run_times": {"this_property": ["HSE06 single point with band energies (12 atoms, 36 k-points, bands at 4 k-points): 45 s on 16 vCPUs (Intel Xeon).", "r²SCAN+rVV10 single point with independent-particle optics (12 atoms, 60 k-points, 140 bands, k·p interpolation between the k-points): 1.9 min on 4 vCPUs (Intel Xeon).", "r²SCAN+rVV10 single point with independent-particle optics (12 atoms, 60 k-points, 1 k-point for the optics, 48 empty bands): 65 s on 4 vCPUs (Intel Xeon).", "Together these used 24 vCPU-minutes."]}}